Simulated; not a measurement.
{"formula": "Ag3IrCl7", "space_group": "Cm", "property": "orbital make-up of the electronic states", "method": {"name": "r²SCAN+rVV10, with Löwdin's projections of the states", "program": "our DFT code", "known_error": "In our tests on 61 crystals, our DFT code and VASP agreed within 0.05 eV on a centre and 1 point on a share nine times in ten, but another choice of orbitals often changes a share by 10 to 60% of itself, and typically moves a centre by 0.1 eV, or by 0.3 for an early metal's d and 0.7 for a metal's p."}, "notes": ["Our DFT code projects the states on free atoms' orbitals, made orthogonal by Löwdin's method, and our own script averages over energy, so counts and shares are approximate.", "A shell's centre is the mean energy of the middle 80% of its filled states, over all its element's atoms, and its marks are the means around their 10% and 90% points. Its count includes its share of the bonds, so a formally empty shell has one too.", "Energies are from the Fermi level, and states are counted down to −12 eV, or −17 for Cl 3p. A shell may have gaps between its marks, so its centre is a mean and needn't be a level. Weight in a distant band can pull a mark far out, and the centre too.", "Densities of states are of both spins, and are converged to about 5%, except beside narrow peaks and in dips. Those at the Fermi level are averaged over about 0.1 eV, so beside a steep edge they take in its tail.", "The rest of the states lies in shells that aren't named, such as most elements' outer s, or in no orbital, as between the atoms. Most metals' empty p shells aren't projected on, so their neighbours' counts and shares take in part of that weight.", "These states are calculated without spin–orbit coupling, which would split Ir 5d."], "caution": "The crystal's structure or ground state is in some doubt; see the notes after the results.", "values": {"filled_shells": {"Ag 4d": {"electrons_per_atom": 9.8, "centre_eV": -2.45, "lower_mark_eV": -4.2, "upper_mark_eV": -1.0}, "Ir 5d": {"electrons_per_atom": 7.3, "centre_eV": -2.66, "lower_mark_eV": -5.5, "upper_mark_eV": -0.3}, "Cl 3p": {"electrons_per_atom": 5.4, "centre_eV": -3.16, "lower_mark_eV": -5.4, "upper_mark_eV": -0.8}}, "states_at_the_fermi_level_per_eV_per_atom": 0.44, "mean_states_per_eV_per_atom_in_ranges_from_the_fermi_level": {"−1.5 to 0 eV": 1.07, "−0.3 to 0 eV": 0.77, "0 to 0.3 eV": 0.28, "0 to 1.5 eV": 0.061}, "shares_at_the_fermi_level_percent": {"Cl 3p": 52, "Ag 4d": 27, "Ir 5d": 20, "the rest": 2}, "states_at_the_fermi_level_per_eV_per_atom_of_its_element": {"Ag 4d": 0.43, "Ir 5d": 0.94, "Cl 3p": 0.35}}, "structure": {"cell": {"a": 10.522, "b": 7.758, "c": 6.966, "beta": 117.25}, "sites": [["Ag", "2a", 0, 0, 0], ["Ag", "4b", -0.0314, 0.3144, 0.5404], ["Ir", "2a", 0.4668, 0, 0.0387], ["Cl", "2a", 0.0014, 0, 0.6047], ["Cl", "2a", 0.2995, 0, 0.1749], ["Cl", "2a", 0.6378, 0, 0.9133], ["Cl", "4b", 0.0888, 0.2838, 0.2876], ["Cl", "4b", 0.3426, 0.2108, 0.7874]], "relaxed_in": "r²SCAN+rVV10", "starting_structure": "a calculated one from the Alexandria database"}, "ground_state": {"method": "r²SCAN+rVV10", "program": "our DFT code", "energy_above_hull_meV_per_atom": 49, "magnetic_order": "none"}, "notes_on_the_results": {"notes": ["Within 1.5 eV of the Fermi level the density of states, per eV and atom and averaged over about 0.1 eV, is highest (1.50) at −0.85 eV. Within 1.5 eV of the Fermi level it is lowest (0.000) at +1.35 eV.", "The remaining notes are on the crystal's structure and ground state.", "The crystal's relaxation moved far from the starting structure.", "The ground state's Fermi level lies about 0.4 eV below a gap of about 1.9 eV, with 1 hole between them for every 11 atoms.", "In our runs, under 1% of the halogen-rich crystals that began from a measured structure were metals without moments. So the real crystal may distort, split its valences or take moments, and have a gap, though HSE06 seldom opened one in such a metal's own structure."]}, "run_times": {"this_property": ["Our DFT code, r²SCAN+rVV10 single point with density of states (11 atoms, 6×6×6 k-mesh, 11×11×11 k-mesh for the density of states): 98 s on 16 vCPUs (Intel Xeon)."]}}